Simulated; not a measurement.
{"formula": "KAgGeF6", "space_group": "P312", "property": "Bader charges", "method": {"name": "r²SCAN, with Bader's analysis of the density", "program": "our DFT code", "known_error": "In our tests on over 100 crystals, our DFT code's and VASP's mean charges of an element differed by 0.01 e in the median, and by about 0.3 e at most, in perchlorates, where our DFT code's match a calculation with all the electrons."}, "notes": ["A Bader charge is not an oxidation state: in a salt it's usually smaller, and in an alloy it also counts how the atoms share the space.", "Our own script averages the atoms' charges, and gives any maximum of the density on a bond between two like atoms of a non-metal or metalloid to those atoms.", "The remaining notes are on the crystal's structure and ground state.", "r²SCAN puts Cu's and Ag's filled d levels too high, so such a compound's gap is typically 1 to 2 eV too narrow, and can close."], "structure": {"cell": {"a": 5.827, "c": 5.113}, "sites": [["K", "1a", 0, 0, 0], ["Ag", "1d", "1/3", "2/3", 0.5], ["Ge", "1f", "2/3", "1/3", 0.5], ["F", "6l", 0.4124, 0.079, 0.7024]], "relaxed_in": "r²SCAN", "starting_structure": "a calculated one from the Alexandria database"}, "values": {"mean_charges_e": {"K": 0.93, "Ag": 0.8, "Ge": 2.79, "F": -0.75}, "mean_basin_volumes_Å3": {"K": 20.9, "Ag": 21.7, "Ge": 5.4, "F": 15.9}}, "ground_state": {"method": "r²SCAN", "program": "our DFT code", "energy_above_hull_meV_per_atom": 23, "magnetic_order": "none"}, "notes_on_the_results": {"notes": ["The basins leave out 5% of the cell, where the density is under 0.001 electrons per bohr³."]}, "run_times": {"this_property": ["Our DFT code, r²SCAN single point with Bader charges (9 atoms, 324 k-points): 17 s on 4 vCPUs (Intel Xeon)."]}}